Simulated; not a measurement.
{"material": "amorphous Ga₁₄Se₆₄Te₂₂", "family": "infrared chalcogenide glasses", "design": {"base": "Se", "second": "Ga", "second_percent": 14, "third": "Te", "third_percent": 22, "fourth": null, "fourth_percent": 0}, "nominal_atomic_percent": {"Ga": 14.0, "Se": 64.0, "Te": 22.0}, "method": "One cell of this glass. A learned potential (a NEP) made a melt of about 100 atoms at 1400 K. The DFT code then cooled it on r²SCAN+rVV10's own forces, from 1200 to 300 K at 14 K/ps under 0.3 GPa, at Γ, with large-core PAW datasets, a cutoff of 300 eV, a smearing of 0.15 eV, steps of 10 fs and a loose convergence of the electrons. It then relaxed the atoms and the volume at 0 K, with its usual datasets. One cell's values scatter about the glass's. The load was chosen to bring six trial glasses near their measured densities when a learned potential cooled them. So fast a quench leaves more disorder than a real glass has, and the composition may really crystallise or unmix. The DFT code calculated the cells in r²SCAN+rVV10 at Γ, without spin. A cell counts as relaxed if no force is over 0.15 eV/Å. A learned potential proposes how the ions follow a strain or a field, and directions in which it slides are pinned. That can leave one cell's modulus a fifth too high. The moduli are Voigt's averages, an upper bound. Neighbours are counted within 0.4 Å of the sum of their covalent radii but not across four-membered rings, and their means are over the atoms. The mean bond length averages each kind of bond's median. The formation energy is from the elements' crystals, in the same build and at the same cutoff but on their own k-meshes, with no correction. The electrons' responses are plain r²SCAN's. ε∞ and the Born charges are by perturbation theory, on a shifted 2×2×2 mesh. The spectrum is the DFT code's, of independent electrons on a 2×2×2 mesh, with the empty bands raised by HSE06's shift. Tauc's line is fitted where α is 100,000 to 400,000 per cm. The index is at 1550 nm, from that spectrum alone. The index leaves out the defects' absorption, below the Tauc gap or under 0.25 eV in r²SCAN. From that cut up to the foot of the range of Tauc's fit, or to 0.2 eV above the cut if that is higher, ε₂ is capped by a curve of Tauc's form, (1 − cut/E)², which is scaled to meet the spectrum there, so that ε₂ falls to zero with no step. That shape is a choice. The cut, and the share of ε₂ that the cap keeps, are the whole glass's. A nearly gapless cell's index can be a fifth from the others'. In plain r²SCAN this cell's gap is 0.90 eV at Γ, but 0.76 eV on the spectrum's mesh, so a gap at Γ overstates its band gap.", "check_against_measurements": "None of these values has been checked against measurements.", "atoms_in_the_cell": {"Ga": 14, "Se": 64, "Te": 22}, "density_g_per_cm3": 4.733, "youngs_modulus_gpa": null, "mean_coordination": 2.48, "mean_bond_length_angstrom": 2.48, "formation_energy_ev_per_atom": -0.14, "static_dielectric_constant": 13.502, "refractive_index": 2.964, "tauc_gap_ev": 1.195, "bulk_modulus_gpa": null, "shear_modulus_gpa": null, "electronic_dielectric_constant": 8.814, "hse06_gap_between_levels_at_gamma_ev": 1.321, "failures": [], "structure_relaxed_by_dft": {"cubic_cell_side_angstrom": 14.581, "positions_angstrom": {"Ga": [[4.102, 12.453, 2.925], [3.112, 4.846, 12.627], [2.282, 11.921, 7.901], [4.764, 13.37, 5.845], [5.462, 12.782, 8.665], [2.092, 0.949, 4.159], [0.941, 3.886, 6.459], [12.86, 3.713, 8.901], [10.048, 11.997, 11.252], [3.196, 13.875, 14.335], [0.236, 8.597, 2.684], [13.624, 10.643, 8.781], [1.717, 10.401, 0.901], [6.699, 13.685, 0.979]], "Se": [[5.275, 8.627, 13.738], [12.809, 14.121, 11.6], [0.56, 12.308, 9.495], [11.261, 11.22, 9.216], [13.878, 4.575, 10.906], [11.43, 3.128, 2.05], [8.182, 0.487, 2.484], [4.07, 4.148, 1.341], [4.156, 10.679, 8.985], [0.545, 14.14, 5.313], [13.588, 1.285, 5.721], [7.991, 2.578, 14.216], [10.421, 13.749, 6.242], [6.848, 4.751, 7.899], [0.533, 6.692, 14.313], [14.038, 8.248, 4.941], [10.34, 6.199, 4.321], [3.482, 14.079, 7.775], [2.588, 8.801, 2.458], [6.353, 5.731, 4.009], [14.025, 8.394, 9.365], [5.093, 0.589, 0.112], [5.168, 4.645, 13.824], [2.512, 9.949, 13.239], [13.398, 11.551, 6.489], [5.802, 3.73, 2.815], [13.901, 4.574, 4.757], [5.977, 11.579, 1.82], [14.063, 6.335, 1.818], [10.449, 7.876, 2.665], [10.063, 5.892, 7.789], [11.649, 8.918, 12.589], [6.936, 8.99, 6.294], [8.242, 2.551, 11.862], [4.438, 0.136, 3.856], [11.425, 11.332, 3.208], [7.473, 7.724, 14.24], [5.264, 2.807, 10.624], [1.224, 1.859, 2.068], [12.425, 5.632, 7.467], [1.24, 4.427, 14.096], [2.32, 6.832, 5.105], [6.139, 2.573, 8.46], [1.755, 11.093, 5.698], [8.476, 13.283, 13.928], [13.913, 10.099, 1.102], [1.691, 6.052, 7.251], [10.893, 2.322, 8.861], [8.827, 0.872, 6.357], [11.451, 1.513, 11.987], [1.575, 0.95, 13.573], [11.757, 12.499, 12.891], [2.79, 3.028, 5.178], [10.62, 5.428, 11.33], [8.463, 10.271, 11.707], [2.095, 12.711, 1.632], [6.895, 12.939, 6.771], [5.983, 11.476, 12.203], [0.054, 2.263, 7.952], [9.239, 11.385, 3.958], [4.052, 11.131, 4.995], [5.252, 7.874, 11.47], [9.126, 13.857, 9.986], [8.665, 9.742, 7.69]], "Te": [[6.253, 13.707, 10.976], [13.294, 3.042, 12.91], [8.115, 5.001, 11.263], [5.056, 5.557, 6.236], [9.506, 7.894, 9.287], [3.349, 12.151, 12.305], [9.365, 4.201, 3.086], [8.724, 9.928, 14.372], [8.286, 9.252, 2.739], [2.681, 3.249, 10.435], [11.115, 6.627, 13.516], [9.616, 0.695, 0.413], [12.072, 9.795, 5.223], [10.392, 2.912, 6.366], [1.626, 0.736, 11.034], [2.935, 6.935, 11.1], [14.09, 9.066, 11.835], [1.364, 4.923, 3.38], [11.957, 0.902, 3.337], [4.841, 8.437, 7.623], [13.804, 0.5, 1.313], [11.464, 13.828, 8.684]]}}, "notes_on_the_results": {"why_null": "Values of youngs_modulus_gpa, bulk_modulus_gpa and shear_modulus_gpa that aren't known to be sound are left out."}, "run_times": ["melt and quench on a learned NEP in LAMMPS, and an anneal on PET-MAD-S 1.6, of which only 4 hot melts are used here, 6 runs (100 atoms): 1,071 to 1,172 s each on 4 vCPUs (AMD EPYC).", "r²SCAN+rVV10 dynamics in the DFT code, for one of a quench's four stages, 16 runs (100 atoms): 198 to 277 s each on one H100.", "r²SCAN+rVV10 relaxation, 4 runs (100 atoms): 220 to 250 s each on 8 vCPUs (AMD EPYC, Intel Xeon).", "r²SCAN optical spectrum and HSE06 levels in the DFT code, 4 runs (100 atoms): 143 to 202 s each on 16 vCPUs (AMD EPYC, Intel Xeon).", "r²SCAN+rVV10 elastic constants in the DFT code, with the ions' moves proposed by the learned potential PET-MAD-S 1.6, 4 runs (100 atoms): 190 to 393 s each on 16 vCPUs (AMD EPYC, Intel Xeon).", "r²SCAN response to a field in the DFT code, 4 runs (100 atoms): 20 to 25 s each on one H100.", "r²SCAN+rVV10 force constants in the DFT code, along moves proposed by the learned potential PET-MAD-S 1.6, 4 runs (100 atoms): 146 to 312 s each on 16 vCPUs (AMD EPYC, Intel Xeon)."]}